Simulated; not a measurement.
{"formula": "LiMgAuSn", "space_group": "F-43m", "property": "orbital make-up of the electronic states", "method": {"name": "r²SCAN, with Löwdin's projections of the states", "program": "our DFT code", "known_error": "In our tests on 61 crystals, our DFT code and VASP agreed within 0.05 eV on a centre and 1 point on a share nine times in ten, but another choice of orbitals often changes a share by 10 to 60% of itself, and typically moves a centre by 0.1 eV, or by 0.3 for an early metal's d and 0.7 for a metal's p."}, "notes": ["Our DFT code projects the states on free atoms' orbitals, made orthogonal by Löwdin's method, and our own script averages over energy, so counts and shares are approximate.", "A shell's centre is the mean energy of the middle 80% of its filled states, over all its element's atoms, and its marks are the means around their 10% and 90% points. Its count includes its share of the bonds, so a formally empty shell has one too.", "Energies are from the Fermi level, and states are counted down to −12 eV, or −17 for Sn 5s and Sn 5p. A shell may have gaps between its marks, so its centre is a mean and needn't be a level. Weight in a distant band can pull a mark far out, and the centre too.", "Densities of states are of both spins, and are converged to about 5%, except beside narrow peaks and in dips. Those at the Fermi level are averaged over about 0.1 eV, so beside a steep edge they take in its tail.", "These states are calculated without spin–orbit coupling, which would split Au 5d and Sn 5p."], "caution": "Some of these results are doubtful; see the notes after them.", "values": {"filled_shells": {"Au 5d": {"electrons_per_atom": 9.7, "centre_eV": -6.05, "lower_mark_eV": -6.8, "upper_mark_eV": -4.9}, "Sn 5s": {"electrons_per_atom": 1.6, "centre_eV": -8.5, "lower_mark_eV": -10.3, "upper_mark_eV": -3.2}, "Sn 5p": {"electrons_per_atom": 3.9, "centre_eV": -3.82, "lower_mark_eV": -6.9, "upper_mark_eV": -1.3}}, "states_at_the_fermi_level_per_eV_per_atom": 0.13, "mean_states_per_eV_per_atom_in_ranges_from_the_fermi_level": {"−1.5 to 0 eV": 0.15, "−0.3 to 0 eV": 0.11, "0 to 0.3 eV": 0.15, "0 to 1.5 eV": 0.38}, "shares_at_the_fermi_level_percent": {"Sn 5p": 26, "Sn 5s": 11, "Au 5d": 11, "the rest": 52}, "states_at_the_fermi_level_per_eV_per_atom_of_its_element": {"Au 5d": 0.055, "Sn 5s": 0.059, "Sn 5p": 0.14}}, "structure": {"cell": {"a": 6.626}, "sites": [["Li", "4a", 0, 0, 0], ["Mg", "4c", 0.25, 0.25, 0.25], ["Au", "4b", 0.5, 0.5, 0.5], ["Sn", "4d", 0.75, 0.75, 0.75]], "relaxed_in": "r²SCAN", "starting_structure": "a calculated one from the Materials Project"}, "ground_state": {"method": "r²SCAN", "program": "our DFT code", "energy_above_hull_meV_per_atom": 72, "magnetic_order": "none"}, "notes_on_the_results": {"notes": ["Within 1.5 eV of the Fermi level the density of states, per eV and atom and averaged over about 0.1 eV, is highest (0.66) at +0.90 eV. Within 1.5 eV of the Fermi level it is lowest (0.090) at −0.45 eV.", "The rest of the states lies in shells that aren't named, such as most elements' outer s, or in no orbital, as between the atoms. At the Fermi level it is so large that the named shells are a poor description. Most metals' empty p shells aren't projected on, so their neighbours' counts and shares take in part of that weight."]}, "run_times": {"this_property": ["Our DFT code, r²SCAN single point with density of states (4 atoms, 9×9×9 k-mesh, 17×17×17 k-mesh for the density of states): 19 s on 4 vCPUs (AMD EPYC)."]}}